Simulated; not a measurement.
{"subject": "A step of wet etching: the Si–N bond of Si(OH)₃–NH₂, attacked in water by F⁻, with no further water molecules", "context": "The cluster is a free molecule that stands for one site of silicon nitride, with no lattice to hold it. The etchant is met in ammonium fluoride and buffered HF. Clusters and etchants are crossed systematically, so this needn't be a workable etch, and one step's rate isn't a film's etch rate.", "cluster_smiles": "O[Si:1](O)(O)[NH2:2]", "etchant_smiles": "[F-:3]", "numbered_atoms": "1 is the centre, 2 leaves it, and 3 or an atom like it attacks. Protons on N, O, S and halogens are free to move, so the names are of the starting forms.", "total_charge": -1, "method": {"search": "A learned potential (OrbMol-v2), with a correction for the solvent that we fitted to DFT, searched at random for the complexes, intermediates and saddles, with protons passing directly or by way of the other molecules. It kept only paths on which the named etchant breaks the named bond, though a water may bind the centre too, and which leave the cluster's other bonds whole. So an attack by another of the molecules, on another bond or on a capping group may be faster. Most of that search ran on a quicker network that we taught to copy the potential, which then refined the lowest. All structures are closed shells, so no path by way of radicals, or of the solid's own electrons and holes, was searched.", "structures_and_vibrations": "B3LYP-D4 in PySCF, in a C-PCM continuum of water with SMD's radii (but at least 2 Å for metals), then converged the lowest candidates, followed each saddle downhill to both its ends by relaxations in short steps, and gave the vibrations, by differences of its forces. Its basis is def2-SVP on H to F, and def2-TZVP on heavier atoms without the main groups' f functions, with diffuse functions on N, chalcogens and halogens. Every structure, vibration and energy here is from DFT or beyond. ", "energies": "Final energies are single points by PySCF, in the def2-TZVPD basis with density fitting, in SMD's continuum of water at 25 °C, with SMD18's radii for Br and I and at least 2 Å for each metal. Elements past Kr have def2's scalar-relativistic core potentials, and there is no other relativity, no spin–orbit coupling and no counterpoise correction. The second continuum is C-PCM, with 1.2 times the van der Waals radii (1.32 Å for H, and at least 2.4 Å for metals) and no surface tensions. The values in a vacuum are on the same structures. There most ions with two or more negative charges don't bind their last electrons, which only the basis holds in. CCSD(T) is a composite estimate of its basis limit in a vacuum, with ωB97M-V's solvation energy added: Hartree–Fock in quadruple zeta, MP2's correlation extrapolated from triple and quadruple zeta (both by PySCF), and Psi4's DLPNO-CCSD(T) less its local MP2 in triple zeta, with its normal cut-offs, but for a tight one on pairs and looser ones on triples. The bases are jun-cc-pV(n+d)Z for H, B to F and Al to Cl, cc-pwCVnZ for the d block, and aug-cc-pwCVnZ less its highest diffuse shell for the heavier p block, with core potentials from Cu on. The d block's outer cores and the heavier p block's d shells are correlated, and other cores are frozen. On 14 small reactions of ours, the local approximation was 0.014 eV (0.6% of their mean size) from canonical CCSD(T) on average, and at most 0.04 eV (3%), and bound every complex a little too weakly.", "charges_and_bond_orders": "Charges, Wiberg's bond orders (both in intrinsic atomic orbitals) and frontier levels are ωB97M-V's in SMD. Atoms are numbered by their lines in that point's own structure, and angles are in degrees.", "free_energies": "A free energy adds to each method's energy the zero-point and thermal terms of a rigid rotor and harmonic oscillator, with Grimme's free-rotor entropy for soft modes, at 1 mol/L. Each state is the lowest arrangement that was found for it, with no symmetry number or entropy of conformers, so values are for one bond. Changes of conformer and of hydrogen bonds, the moves of protons away from an intermediate's centre or within the reactants' and products' complexes, and a metal's uptake of water are all taken to be fast.", "barriers_and_rates": "The barrier is the largest rise in free energy along the path, from the separate reactants, their complex, or any intermediate that is reached before that rise's top. B3LYP-D4, with estimated thermal terms, judges which minima off the path are so reached. But where such a minimum seemed deep enough to raise the barrier, and its way in lay within about 30 kJ/mol of that top, ωB97M-V at 25 °C settles it for all methods. Every method's barrier is along the path that is lowest by ωB97M-V, which needn't be its own lowest. Rates are Eyring's, with no tunnelling or recrossing. The continuum is that of pure water at 25 °C at every temperature, which is a rough stand-in for a hot or concentrated bath, and its own entropy is counted in the energy. Bringing molecules together costs a gas's entropy here, so a barrier from the separate reactants probably grows too fast with temperature, by roughly 15 kJ/mol in 100 K, and these rates give no reliable activation energy."}, "known_errors": "These calculations missed their check against measurements, in every method. On 31 measured rates of molecules in water, ωB97M-V's barriers are 13 kJ/mol (17%) off on average, which is over a hundredfold in rate. It orders 49 of 53 clearly different pairs of molecules' rates rightly, but its differences are about as far off as the measured ones are large. Against 19 etch rates of Si, Ge and their compounds, each taken as one site's barrier, it's 27 kJ/mol (30%) off, and orders only 16 of 21 clear pairs rightly, so it doesn't predict selectivities. Its 22 activation energies are 30 kJ/mol (51%) too low on average. No molecule tested an oxidation, fluoride's attack on Si, or any bond of Si or Ge but Si–O, and nothing tested HfO₂, ZrO₂, a low-k film or any III–V compound but AlN. For Si–N bonds, ωB97M-V's barriers are 38 kJ/mol (40%) too low on average against six etch rates of silicon nitride, and they wrongly make it faster than silica in dilute HF. The continuum alone hydrates a small ion too weakly, so with few waters the separate reactants lie too high, by tens of kJ/mol where there are none, and the levels above them are too low. The barrier can still be much higher, with so little water to carry a proton or hydrate the group that leaves. In our own tests, three new searches in place of the one, with an earlier and less thorough way of following them up, moved 102 barriers by 4 kJ/mol (6%) on average, 13 of them by over 10, and by at most 26. Converging and vibrating the structures again in a triple-zeta basis on every atom moved 21 smaller cases' barriers by 1.2 kJ/mol (1.4%) on average, and by at most 4. The forces leave out the grid's response. Adding it, on a finer grid, moved 34 structures' free energies by 0.3 kJ/mol on average (0.4% of a typical barrier), and by at most 3.", "separate_reactants": {"about": "The zero of every level is the cluster alone at 1 mol/L, and the etchant together with its waters at 1 mol/L, each in the continuum.", "cluster": {"centre": "Si2", "centre's_charge": 1.91, "centre's_neighbours": [{"atoms": "Si2–N1", "group": "NH₂, which leaves", "length_ang": 1.694, "bond_order": 0.83, "charge": -1.07, "hydrogen_bonds_accepted": 0}, {"atoms": "Si2–O3", "group": "OH", "length_ang": 1.649, "bond_order": 0.73, "charge": -0.92, "hydrogen_bonds_accepted": 0, "angle_from_the_leaving_atom": 118}, {"atoms": "Si2–O4", "group": "OH", "length_ang": 1.646, "bond_order": 0.74, "charge": -0.92, "hydrogen_bonds_accepted": 0, "angle_from_the_leaving_atom": 104}, {"atoms": "Si2–O5", "group": "OH", "length_ang": 1.644, "bond_order": 0.73, "charge": -0.92, "hydrogen_bonds_accepted": 0, "angle_from_the_leaving_atom": 111}], "highest_filled_eV": -10.012, "lowest_empty_eV": 0.642}, "etchant_with_its_waters": {"molecules": "F⁻", "highest_filled_eV": -10.196}}, "mechanism": "associative: the centre takes a new group, and the bond breaks afterwards", "lowest_path_found": [{"point": "the reactants' complex", "molecules": "SiH₅NO₃ + F⁻", "free_energy_at_25_C_kJ_per_mol": {"ωB97M-V": -31.3, "PBE0-D3(BJ)": -36.5, "r²SCAN-D4": -41.8, "LC-ωPBE-D3(BJ)": -29.5, "CCSD(T)": -33.7, "ωB97M-V in C-PCM": -30.3}, "energy_without_thermal_terms_by_ωB97M-V_kJ_per_mol": -53.7, "centre": "Si2", "centre's_charge": 1.89, "centre's_neighbours": [{"atoms": "Si2–N5", "group": "NH₂, which leaves", "length_ang": 1.708, "bond_order": 0.8, "charge": -1.08, "hydrogen_bonds_accepted": 0}, {"atoms": "Si2–O1", "group": "OH", "length_ang": 1.659, "bond_order": 0.7, "charge": -0.93, "hydrogen_bonds_accepted": 0, "angle_from_the_leaving_atom": 116}, {"atoms": "Si2–O3", "group": "OH", "length_ang": 1.656, "bond_order": 0.71, "charge": -0.93, "hydrogen_bonds_accepted": 0, "angle_from_the_leaving_atom": 108}, {"atoms": "Si2–O4", "group": "OH", "length_ang": 1.613, "bond_order": 0.83, "charge": -1.01, "hydrogen_bonds_accepted": 0, "angle_from_the_leaving_atom": 109}]}, {"point": "saddle 1", "what": "Between the two ends of its descents, Si2–F6 forms.", "unstable_mode_per_cm": "165i", "that_mode_mostly_changes": ["Si2–F6"], "free_energy_at_25_C_kJ_per_mol": {"ωB97M-V": 22.0, "PBE0-D3(BJ)": 24.1, "r²SCAN-D4": 12.6, "LC-ωPBE-D3(BJ)": 28.8, "CCSD(T)": 23.2, "ωB97M-V in C-PCM": 41.8}, "energy_without_thermal_terms_by_ωB97M-V_kJ_per_mol": -18.0, "centre": "Si2", "centre's_charge": 1.83, "centre's_neighbours": [{"atoms": "Si2–N5", "group": "NH₃, which leaves", "length_ang": 1.898, "bond_order": 0.45, "charge": -0.78, "hydrogen_bonds_accepted": 0}, {"atoms": "Si2–O1", "group": "OH", "length_ang": 1.664, "bond_order": 0.69, "charge": -0.95, "hydrogen_bonds_accepted": 0, "angle_from_the_leaving_atom": 94}, {"atoms": "Si2–O3", "group": "O", "length_ang": 1.564, "bond_order": 1.12, "charge": -1.22, "hydrogen_bonds_accepted": 0, "angle_from_the_leaving_atom": 104}, {"atoms": "Si2–O4", "group": "OH", "length_ang": 1.664, "bond_order": 0.69, "charge": -0.95, "hydrogen_bonds_accepted": 0, "angle_from_the_leaving_atom": 94}, {"atoms": "Si2–F6", "group": "F", "length_ang": 2.417, "bond_order": 0.15, "charge": -0.82, "hydrogen_bonds_accepted": 0, "angle_from_the_leaving_atom": 161}]}, {"point": "intermediate 1", "what": "an adduct", "molecules": "SiH₅NO₃F⁻", "free_energy_at_25_C_kJ_per_mol": {"ωB97M-V": -22.4, "PBE0-D3(BJ)": -18.1, "r²SCAN-D4": -30.6, "LC-ωPBE-D3(BJ)": -13.1, "CCSD(T)": -26.3, "ωB97M-V in C-PCM": 1.7}, "energy_without_thermal_terms_by_ωB97M-V_kJ_per_mol": -65.8, "centre": "Si2", "centre's_charge": 1.83, "centre's_neighbours": [{"atoms": "Si2–N5", "group": "NH₃, which leaves", "length_ang": 2.049, "bond_order": 0.34, "charge": -0.78, "hydrogen_bonds_accepted": 0}, {"atoms": "Si2–O1", "group": "OH", "length_ang": 1.701, "bond_order": 0.64, "charge": -0.95, "hydrogen_bonds_accepted": 0, "angle_from_the_leaving_atom": 84}, {"atoms": "Si2–O3", "group": "O", "length_ang": 1.59, "bond_order": 1.03, "charge": -1.28, "hydrogen_bonds_accepted": 0, "angle_from_the_leaving_atom": 92}, {"atoms": "Si2–O4", "group": "OH", "length_ang": 1.701, "bond_order": 0.64, "charge": -0.95, "hydrogen_bonds_accepted": 0, "angle_from_the_leaving_atom": 84}, {"atoms": "Si2–F6", "group": "F", "length_ang": 1.758, "bond_order": 0.46, "charge": -0.68, "hydrogen_bonds_accepted": 0, "angle_from_the_leaving_atom": 169}]}, {"point": "saddle 2", "what": "Between the two ends of its descents, Si2–N5 breaks.", "unstable_mode_per_cm": "114i", "that_mode_mostly_changes": ["Si2–N5"], "free_energy_at_25_C_kJ_per_mol": {"ωB97M-V": -23.5, "PBE0-D3(BJ)": -17.0, "r²SCAN-D4": -30.0, "LC-ωPBE-D3(BJ)": -8.9, "CCSD(T)": -28.0, "ωB97M-V in C-PCM": -4.8}, "energy_without_thermal_terms_by_ωB97M-V_kJ_per_mol": -52.6, "note": "By ωB97M-V, with the thermal terms, it lies under a neighbouring minimum, and so is no barrier from that side.", "centre": "Si2", "centre's_charge": 1.87, "centre's_neighbours": [{"atoms": "Si2–N5", "group": "NH₃, which leaves", "length_ang": 2.645, "bond_order": 0.13, "charge": -0.82, "hydrogen_bonds_accepted": 0}, {"atoms": "Si2–O1", "group": "OH", "length_ang": 1.676, "bond_order": 0.67, "charge": -0.94, "hydrogen_bonds_accepted": 0, "angle_from_the_leaving_atom": 77}, {"atoms": "Si2–O3", "group": "O", "length_ang": 1.568, "bond_order": 1.1, "charge": -1.24, "hydrogen_bonds_accepted": 0, "angle_from_the_leaving_atom": 84}, {"atoms": "Si2–O4", "group": "OH", "length_ang": 1.676, "bond_order": 0.67, "charge": -0.94, "hydrogen_bonds_accepted": 0, "angle_from_the_leaving_atom": 77}, {"atoms": "Si2–F6", "group": "F", "length_ang": 1.687, "bond_order": 0.52, "charge": -0.64, "hydrogen_bonds_accepted": 0, "angle_from_the_leaving_atom": 169}]}, {"point": "the products' complex", "molecules": "SiH₂O₃F⁻ + NH₃", "free_energy_at_25_C_kJ_per_mol": {"ωB97M-V": -71.4, "PBE0-D3(BJ)": -72.5, "r²SCAN-D4": -83.4, "LC-ωPBE-D3(BJ)": -61.5, "CCSD(T)": -79.0, "ωB97M-V in C-PCM": -55.9}, "energy_without_thermal_terms_by_ωB97M-V_kJ_per_mol": -98.9, "centre": "Si2", "centre's_charge": 1.89, "centre's_neighbours": [{"atoms": "Si2–N5", "group": "NH₃, which leaves", "length_ang": 3.758, "bond_order": 0, "charge": -0.83, "hydrogen_bonds_accepted": 1}, {"atoms": "Si2–O1", "group": "OH", "length_ang": 1.639, "bond_order": 0.73, "charge": -0.99, "hydrogen_bonds_accepted": 0}, {"atoms": "Si2–O3", "group": "OH", "length_ang": 1.67, "bond_order": 0.67, "charge": -0.95, "hydrogen_bonds_accepted": 0}, {"atoms": "Si2–O4", "group": "O", "length_ang": 1.564, "bond_order": 1.12, "charge": -1.24, "hydrogen_bonds_accepted": 0}, {"atoms": "Si2–F6", "group": "F", "length_ang": 1.654, "bond_order": 0.55, "charge": -0.63, "hydrogen_bonds_accepted": 0}]}], "barrier": {"at_25_C_kJ_per_mol": {"ωB97M-V": 53.3, "PBE0-D3(BJ)": 60.6, "r²SCAN-D4": 54.5, "LC-ωPBE-D3(BJ)": 58.3, "CCSD(T)": 56.9, "ωB97M-V in C-PCM": 72.1}, "range_over_the_methods_kJ_per_mol": 18.8, "that_range_as_percent_of_ωB97M-V's_barrier": 35, "by_ωB97M-V_it_runs": "from the reactants' complex to saddle 1", "its_parts_by_ωB97M-V_kJ_per_mol": {"energy_in_a_vacuum": 125.9, "the_continuum": -90.2, "zero_point_energy": 13.6, "thermal_enthalpy": -3.4, "minus_T_times_entropy": 7.4}, "the_same_rise_by_the_structures'_B3LYP-D4_kJ_per_mol": 59.9}, "rates": [{"celsius": 25, "barrier_by_ωB97M-V_kJ_per_mol": 53.3, "log10_of_the_rate_per_second_with_1_mol_per_L_of_etchant": {"ωB97M-V": 3.5, "PBE0-D3(BJ)": 2.2, "r²SCAN-D4": 3.3, "LC-ωPBE-D3(BJ)": 2.6, "CCSD(T)": 2.8, "ωB97M-V in C-PCM": 0.2}, "log10_of_the_dilute_rate_constant_from_the_separate_reactants_by_ωB97M-V_L_per_mol_s": 8.9}, {"celsius": 80, "barrier_by_ωB97M-V_kJ_per_mol": 54.4, "log10_of_the_rate_per_second_with_1_mol_per_L_of_etchant": {"ωB97M-V": 4.8, "PBE0-D3(BJ)": 3.7, "r²SCAN-D4": 4.7, "LC-ωPBE-D3(BJ)": 4.1, "CCSD(T)": 4.3, "ωB97M-V in C-PCM": 2.0}}], "net_reaction": {"about": "That bond's reaction with the neutral reagent, between separate molecules in the continuum with no explicit water, each at 1 mol/L but for water, which is pure. Against eight measured equilibria, ωB97M-V's net reactions are 28 kJ/mol (109%) too favourable for the four in which HF replaces a borate's OH, and 6 (47%) off on average for the rest. Against the NBS tables (Wagman et al., J. Phys. Chem. Ref. Data 11, Suppl. 2, 1982), ωB97M-V in SMD hydrates a lone HF 14 kJ/mol (43%) too weakly, and a water 4 kJ/mol (16%) too strongly, which by itself makes the side with HF too high.", "smiles": "F + N[Si](O)(O)O >> N + O[Si](O)(O)F", "free_energy_at_25_C_kJ_per_mol": {"ωB97M-V": -78.5, "PBE0-D3(BJ)": -75.1, "r²SCAN-D4": -83.5, "LC-ωPBE-D3(BJ)": -74.2, "CCSD(T)": -80.0, "ωB97M-V in C-PCM": -81.8}, "energy_without_thermal_terms_by_ωB97M-V_kJ_per_mol": -76.3}, "starts_in_the_search": 16521, "series": ["Si–NH₂, with NH₂ or OH on the centre, in which what changes is the number of OH groups on the centre", "Si(OH)₃ bound to N, in which what changes is the group that leaves", "M(OH)₃–NH₂, in which what changes is the element M", "Si(OH)₃–NH₂ with each etchant"], "structures_ang": {"the separate cluster": ["N -0.417 1.092 0.897", "Si 0.075 -0.104 -0.197", "O 1.586 -0.743 -0.027", "O -1.065 -1.280 -0.042", "O 0.206 0.508 -1.717", "H -0.840 0.843 1.788", "H 0.068 1.985 0.951", "H 1.810 -1.150 0.822", "H -0.874 -2.156 -0.409", "H -0.549 1.004 -2.066"], "the reactants' complex": ["O 1.797 -0.765 -0.813", "Si 0.286 -0.227 -0.389", "O -0.405 -0.206 -1.894", "O -0.365 -1.270 0.656", "N 0.207 1.350 0.263", "F -2.302 -0.761 1.977", "H 2.418 -0.925 -0.089", "H -1.287 0.189 -1.956", "H -1.234 -1.022 1.238", "H 0.571 2.146 -0.257", "H 0.314 1.491 1.265"], "saddle 1": ["O 0.106 1.068 1.163", "Si -0.422 -0.130 0.134", "O -1.932 -0.247 -0.254", "O 0.566 -1.469 0.126", "N 0.381 0.642 -1.403", "F -0.682 -1.083 2.341", "H -0.044 0.714 2.062", "H 0.005 1.577 -1.596", "H 0.423 -1.895 0.994", "H 1.400 0.743 -1.326", "H 0.200 0.080 -2.241"], "intermediate 1": ["O 0.175 1.131 1.150", "Si -0.477 -0.238 0.380", "O -1.929 -0.231 -0.267", "O 0.632 -1.491 0.074", "N 0.356 0.596 -1.297", "F -0.867 -0.948 1.940", "H 0.039 1.100 2.108", "H -0.067 1.507 -1.490", "H 0.599 -2.169 0.762", "H 1.369 0.736 -1.247", "H 0.171 0.008 -2.113"], "saddle 2": ["O 0.096 1.029 1.236", "Si -0.611 -0.369 0.640", "O -1.954 -0.270 -0.164", "O 0.540 -1.501 0.189", "N 0.464 0.707 -1.523", "F -0.994 -1.056 2.132", "H 0.062 1.086 2.202", "H 0.028 1.613 -1.702", "H 0.651 -2.205 0.846", "H 1.476 0.855 -1.535", "H 0.241 0.110 -2.322"], "the products' complex": ["O -0.705 0.716 0.818", "Si 0.138 -0.438 1.620", "O 1.641 -0.446 0.890", "O 0.122 -0.336 3.180", "N -0.596 0.676 -1.894", "F -0.515 -1.869 1.110", "H 0.358 0.813 -2.237", "H 2.313 -1.000 1.313", "H -1.171 1.400 -2.331", "H -0.667 0.701 -0.194", "H -0.916 -0.219 -2.273"]}, "run_times": ["search by a learned potential (OrbMol-v2) plus a model of solvation (11 atoms): 719 s on 16 vCPUs (AMD EPYC).", "convergence of saddles, with the descents to their ends, by B3LYP-D4 in C-PCM water, in PySCF, 2 runs (11 atoms): 105 to 208 s each on 4 vCPUs (AMD EPYC).", "relaxation of the lowest candidates by B3LYP-D4 in C-PCM water, in PySCF, 8 runs (1 to 11 atoms): 10 to 120 s each on 4 vCPUs (AMD EPYC, Intel Xeon).", "vibrations by B3LYP-D4 in C-PCM water, in PySCF, 9 runs (2 to 11 atoms): 7 to 246 s each on 4 vCPUs (AMD EPYC).", "search by a learned potential (OrbMol-v2) plus a model of solvation, 4 runs (2 to 10 atoms): 11 to 237 s each on 4 vCPUs (AMD EPYC).", "def2-TZVPD single points in PySCF, in four functionals in SMD water, and in ωB97M-V also in C-PCM and a vacuum, 10 runs (1 to 11 atoms): 8 to 174 s each on 4 vCPUs (AMD EPYC, Intel Xeon)."]}